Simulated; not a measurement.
{"formula": "Ta3VRu4", "space_group": "Pmmm", "property": "Bader charges", "method": {"name": "r²SCAN, with Bader's analysis of the density", "program": "our DFT code", "known_error": "In our tests on over 100 crystals, our DFT code's and VASP's mean charges of an element differed by 0.01 e in the median, and by about 0.3 e at most, in perchlorates, where our DFT code's match a calculation with all the electrons."}, "notes": ["Sites are numbered by element in the order of the structure's list, and are given only where an element's atoms differ by 0.05 e or more.", "A Bader charge is not an oxidation state: in a salt it's usually smaller, and in an alloy it also counts how the atoms share the space.", "Our own script averages the atoms' charges, and gives any maximum of the density on a bond between two like atoms of a non-metal or metalloid to those atoms.", "Electrons between the atoms, as in an electride, count as an atom's unless the density has a maximum there.", "The values leave out spin–orbit coupling.", "The remaining notes are on the crystal's structure and ground state.", "r²SCAN can give a metal moments that are too large, or that the real one lacks, and can choose the wrong order."], "caution": "The crystal's structure or ground state is in some doubt; see the notes after the results.", "values": {"mean_charges_e": {"Ta": 1.25, "V": 1.0, "Ru": -1.19}, "charges_of_unlike_sites_e": {"Ta1": 1.32, "Ta2": 1.22, "Ru1": -1.15, "Ru2": -1.24, "Ru3": -1.19}, "mean_basin_volumes_Å3": {"Ta": 13.2, "V": 10.4, "Ru": 18.1}}, "structure": {"cell": {"a": 3.283, "b": 4.306, "c": 8.673}, "sites": [["Ta", "1a", 0, 0, 0], ["Ta", "2r", 0, 0.5, 0.2642], ["V", "1c", 0, 0, 0.5], ["Ru", "1f", 0.5, 0.5, 0], ["Ru", "1h", 0.5, 0.5, 0.5], ["Ru", "2s", 0.5, 0, 0.2444]], "relaxed_in": "r²SCAN", "starting_structure": "a calculated one from the Alexandria database"}, "ground_state": {"method": "r²SCAN", "program": "our DFT code", "energy_above_hull_meV_per_atom": 61, "magnetic_order": "antiferromagnetic"}, "notes_on_the_results": {"notes": ["The remaining notes are on the crystal's structure and ground state.", "Against the structure on which the magnetic orders were first compared, the lowest one's relaxation strains the crystal by up to 1.2%."]}, "run_times": {"this_property": ["Our DFT code, r²SCAN single point with Bader charges (16 atoms, 384 k-points, spin-polarised): 45 s on 16 vCPUs (AMD EPYC)."]}}